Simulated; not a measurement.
{"subject": "A step of wet etching: the Si–C bond of SiH–CH₂ at a corner of the cage Si₄(CH₂)₆, whose other corners bear H, attacked in water by HF₂⁻, with 3 further water molecules", "context": "The cluster is a free molecule that stands for one site of SiC, with no lattice to hold it. The etchant is met in buffered and dilute HF. Clusters and etchants are crossed systematically, so this needn't be a workable etch, and one step's rate isn't a film's etch rate.", "cluster_smiles": "C1[SiH]2C[SiH]3C[SiH]1C[SiH:1](C2)[CH2:2]3", "etchant_smiles": "[F-:3].F", "numbered_atoms": "1 is the centre, 2 leaves it, and 3 or an atom like it attacks. Protons on N, O, S and halogens are free to move, so the names are of the starting forms.", "total_charge": -1, "method": {"search": "A learned potential (OrbMol-v2), with a correction for the solvent that we fitted to DFT, searched at random for the complexes, intermediates and saddles, with protons passing directly or by way of the other molecules. It kept only paths on which the named etchant breaks the named bond, though a water may bind the centre too, and which leave the cluster's other bonds whole. So an attack by another of the molecules, on another bond or on a capping group may be faster. Most of that search ran on a quicker network that we taught to copy the potential, which then refined the lowest. All structures are closed shells, so no path by way of radicals, or of the solid's own electrons and holes, was searched.", "structures_and_vibrations": "B3LYP-D4 in PySCF, in a C-PCM continuum of water with SMD's radii (but at least 2 Å for metals), then converged the lowest candidates, followed each saddle downhill to both its ends by relaxations in short steps, and gave the vibrations, by differences of its forces. Its basis is def2-SVP on H to F, and def2-TZVP on heavier atoms without the main groups' f functions, with diffuse functions on N, chalcogens and halogens. Every structure, vibration and energy here is from DFT or beyond. ", "energies": "Final energies are single points by PySCF, in the def2-TZVPD basis with density fitting, in SMD's continuum of water at 25 °C, with SMD18's radii for Br and I and at least 2 Å for each metal. Elements past Kr have def2's scalar-relativistic core potentials, and there is no other relativity, no spin–orbit coupling and no counterpoise correction. The second continuum is C-PCM, with 1.2 times the van der Waals radii (1.32 Å for H, and at least 2.4 Å for metals) and no surface tensions. The values in a vacuum are on the same structures. There most ions with two or more negative charges don't bind their last electrons, which only the basis holds in. CCSD(T) is a composite estimate of its basis limit in a vacuum, with ωB97M-V's solvation energy added: Hartree–Fock in quadruple zeta, MP2's correlation extrapolated from triple and quadruple zeta (both by PySCF), and Psi4's DLPNO-CCSD(T) less its local MP2 in triple zeta, with its normal cut-offs, but for a tight one on pairs and looser ones on triples. The bases are jun-cc-pV(n+d)Z for H, B to F and Al to Cl, cc-pwCVnZ for the d block, and aug-cc-pwCVnZ less its highest diffuse shell for the heavier p block, with core potentials from Cu on. The d block's outer cores and the heavier p block's d shells are correlated, and other cores are frozen. On 14 small reactions of ours, the local approximation was 0.014 eV (0.6% of their mean size) from canonical CCSD(T) on average, and at most 0.04 eV (3%), and bound every complex a little too weakly.", "charges_and_bond_orders": "Charges, Wiberg's bond orders (both in intrinsic atomic orbitals) and frontier levels are ωB97M-V's in SMD. Atoms are numbered by their lines in that point's own structure, and angles are in degrees.", "free_energies": "A free energy adds to each method's energy the zero-point and thermal terms of a rigid rotor and harmonic oscillator, with Grimme's free-rotor entropy for soft modes, at 1 mol/L. Each state is the lowest arrangement that was found for it, with no symmetry number or entropy of conformers, so values are for one bond. Changes of conformer and of hydrogen bonds, the moves of protons away from an intermediate's centre or within the reactants' and products' complexes, and a metal's uptake of water are all taken to be fast.", "barriers_and_rates": "The barrier is the largest rise in free energy along the path, from the separate reactants, their complex, or any intermediate that is reached before that rise's top. B3LYP-D4, with estimated thermal terms, judges which minima off the path are so reached. But where such a minimum seemed deep enough to raise the barrier, and its way in lay within about 30 kJ/mol of that top, ωB97M-V at 25 °C settles it for all methods. Every method's barrier is along the path that is lowest by ωB97M-V, which needn't be its own lowest. Rates are Eyring's, with no tunnelling or recrossing. The continuum is that of pure water at 25 °C at every temperature, which is a rough stand-in for a hot or concentrated bath, and its own entropy is counted in the energy. Bringing molecules together costs a gas's entropy here, so a barrier from the separate reactants probably grows too fast with temperature, by roughly 15 kJ/mol in 100 K, and these rates give no reliable activation energy."}, "known_errors": "These calculations missed their check against measurements, in every method. On 31 measured rates of molecules in water, ωB97M-V's barriers are 13 kJ/mol (17%) off on average, which is over a hundredfold in rate. It orders 49 of 53 clearly different pairs of molecules' rates rightly, but its differences are about as far off as the measured ones are large. Against 19 etch rates of Si, Ge and their compounds, each taken as one site's barrier, it's 27 kJ/mol (30%) off, and orders only 16 of 21 clear pairs rightly, so it doesn't predict selectivities. Its 22 activation energies are 30 kJ/mol (51%) too low on average. No molecule tested an oxidation, fluoride's attack on Si, or any bond of Si or Ge but Si–O, and nothing tested HfO₂, ZrO₂, a low-k film or any III–V compound but AlN. In our own tests, three new searches in place of the one, with an earlier and less thorough way of following them up, moved 102 barriers by 4 kJ/mol (6%) on average, 13 of them by over 10, and by at most 26. Converging and vibrating the structures again in a triple-zeta basis on every atom moved 21 smaller cases' barriers by 1.2 kJ/mol (1.4%) on average, and by at most 4. The forces leave out the grid's response. Adding it, on a finer grid, moved 34 structures' free energies by 0.3 kJ/mol on average (0.4% of a typical barrier), and by at most 3.", "separate_reactants": {"about": "The zero of every level is the cluster alone at 1 mol/L, and the etchant together with its waters at 1 mol/L, each in the continuum. The etchant's waters are arranged as in a further search, for forms with fewer hydrogen bonds, whose softer vibrations lower the free energy. ", "cluster": {"centre": "Si8", "centre's_charge": 1.21, "centre's_neighbours": [{"atoms": "Si8–C10", "group": "CH₂(Si), which leaves", "length_ang": 1.879, "bond_order": 0.84, "charge": -1.08}, {"atoms": "Si8–C7", "group": "CH₂(Si)", "length_ang": 1.879, "bond_order": 0.84, "charge": -1.08, "angle_from_the_leaving_atom": 109}, {"atoms": "Si8–C9", "group": "CH₂(Si)", "length_ang": 1.879, "bond_order": 0.84, "charge": -1.08, "angle_from_the_leaving_atom": 109}, {"atoms": "Si8–H22", "group": "H", "length_ang": 1.494, "bond_order": 0.91, "charge": -0.17, "angle_from_the_leaving_atom": 110}], "highest_filled_eV": -9.681, "lowest_empty_eV": 0.779}, "etchant_with_its_waters": {"molecules": "HF₂⁻ + 3 H₂O", "highest_filled_eV": -11.33, "imaginary_modes_counted_as_real_per_cm": ["52i"]}}, "mechanism": "direct: no adduct of the new group was found to lie on the path", "lowest_path_found": [{"point": "the reactants' complex", "molecules": "Si₄C₆H₁₆ + HF₂⁻ + 3 H₂O", "free_energy_at_25_C_kJ_per_mol": {"ωB97M-V": 36.2, "PBE0-D3(BJ)": 33.7, "r²SCAN-D4": 31.8, "LC-ωPBE-D3(BJ)": 36.8, "ωB97M-V in C-PCM": 39.5}, "energy_without_thermal_terms_by_ωB97M-V_kJ_per_mol": -27.3, "centre": "Si8", "centre's_charge": 1.19, "centre's_neighbours": [{"atoms": "Si8–C10", "group": "CH₂(Si), which leaves", "length_ang": 1.879, "bond_order": 0.85, "charge": -1.08}, {"atoms": "Si8–C7", "group": "CH₂(Si)", "length_ang": 1.879, "bond_order": 0.84, "charge": -1.08, "angle_from_the_leaving_atom": 108}, {"atoms": "Si8–C9", "group": "CH₂(Si)", "length_ang": 1.876, "bond_order": 0.84, "charge": -1.08, "angle_from_the_leaving_atom": 109}, {"atoms": "Si8–H27", "group": "H", "length_ang": 1.496, "bond_order": 0.9, "charge": -0.17, "angle_from_the_leaving_atom": 111}], "imaginary_modes_counted_as_real_per_cm": ["4i"]}, {"point": "saddle 1", "what": "Between the two ends of its descents, Si8–F11 forms, Si8–C10 breaks and H32 moves from F12 to C10.", "unstable_mode_per_cm": "698i", "that_mode_mostly_changes": ["C10–H32", "F12–H32"], "free_energy_at_25_C_kJ_per_mol": {"ωB97M-V": 170.9, "PBE0-D3(BJ)": 174.2, "r²SCAN-D4": 162.4, "LC-ωPBE-D3(BJ)": 185.3, "ωB97M-V in C-PCM": 174.1}, "energy_without_thermal_terms_by_ωB97M-V_kJ_per_mol": 106.7, "centre": "Si8", "centre's_charge": 1.35, "centre's_neighbours": [{"atoms": "Si8–C10", "group": "CH₂(Si), which leaves", "length_ang": 2.545, "bond_order": 0.25, "charge": -1.16}, {"atoms": "Si8–C7", "group": "CH₂(Si)", "length_ang": 1.877, "bond_order": 0.84, "charge": -1.08, "angle_from_the_leaving_atom": 90}, {"atoms": "Si8–C9", "group": "CH₂(Si)", "length_ang": 1.876, "bond_order": 0.84, "charge": -1.08, "angle_from_the_leaving_atom": 90}, {"atoms": "Si8–F11", "group": "F", "length_ang": 1.78, "bond_order": 0.44, "charge": -0.61, "hydrogen_bonds_accepted": 2, "angle_from_the_leaving_atom": 170}, {"atoms": "Si8–H27", "group": "H", "length_ang": 1.479, "bond_order": 0.9, "charge": -0.18, "angle_from_the_leaving_atom": 78}], "other_changing_bonds": [{"atoms": "C10–H32", "length_ang": 1.542, "bond_order": 0.3}, {"atoms": "F12–H32", "length_ang": 1.084, "bond_order": 0.49}]}, {"point": "the products' complex", "molecules": "Si₄C₆H₁₇F + F⁻ + 3 H₂O", "free_energy_at_25_C_kJ_per_mol": {"ωB97M-V": -42.9, "PBE0-D3(BJ)": -33.3, "r²SCAN-D4": -46.5, "LC-ωPBE-D3(BJ)": -32.6, "ωB97M-V in C-PCM": -33.4}, "energy_without_thermal_terms_by_ωB97M-V_kJ_per_mol": -99.8, "centre": "Si8", "centre's_charge": 1.45, "centre's_neighbours": [{"atoms": "Si8–C10", "group": "CH₃(Si), which leaves", "length_ang": 5.689, "bond_order": 0, "charge": -0.88}, {"atoms": "Si8–C7", "group": "CH₂(Si)", "length_ang": 1.854, "bond_order": 0.85, "charge": -1.11}, {"atoms": "Si8–C9", "group": "CH₂(Si)", "length_ang": 1.852, "bond_order": 0.85, "charge": -1.11}, {"atoms": "Si8–F12", "group": "F", "length_ang": 1.656, "bond_order": 0.59, "charge": -0.58, "hydrogen_bonds_accepted": 1}, {"atoms": "Si8–H27", "group": "H", "length_ang": 1.478, "bond_order": 0.89, "charge": -0.19}]}], "barrier": {"at_25_C_kJ_per_mol": {"ωB97M-V": 170.9, "PBE0-D3(BJ)": 174.2, "r²SCAN-D4": 162.4, "LC-ωPBE-D3(BJ)": 185.3, "ωB97M-V in C-PCM": 174.1}, "range_over_the_methods_kJ_per_mol": 22.9, "that_range_as_percent_of_ωB97M-V's_barrier": 13, "by_ωB97M-V_it_runs": "from the separate reactants to saddle 1", "its_parts_by_ωB97M-V_kJ_per_mol": {"energy_in_a_vacuum": 66.8, "the_continuum": 39.9, "zero_point_energy": 3.3, "thermal_enthalpy": -2.1, "minus_T_times_entropy": 63.0}}, "rates": [{"celsius": 25, "barrier_by_ωB97M-V_kJ_per_mol": 170.9, "log10_of_the_rate_per_second_with_1_mol_per_L_of_etchant": {"ωB97M-V": -17.2, "PBE0-D3(BJ)": -17.7, "r²SCAN-D4": -15.7, "LC-ωPBE-D3(BJ)": -19.7, "ωB97M-V in C-PCM": -17.7}, "log10_of_the_dilute_rate_constant_from_the_separate_reactants_by_ωB97M-V_L_per_mol_s": -17.2}, {"celsius": 80, "barrier_by_ωB97M-V_kJ_per_mol": 182.2, "log10_of_the_rate_per_second_with_1_mol_per_L_of_etchant": {"ωB97M-V": -14.1, "PBE0-D3(BJ)": -14.6, "r²SCAN-D4": -12.8, "LC-ωPBE-D3(BJ)": -16.2, "ωB97M-V in C-PCM": -14.5}}], "net_reaction": {"about": "That bond's reaction with the neutral reagent, between separate molecules in the continuum with no explicit water, each at 1 mol/L but for water, which is pure. Against eight measured equilibria, ωB97M-V's net reactions are 28 kJ/mol (109%) too favourable for the four in which HF replaces a borate's OH, and 6 (47%) off on average for the rest. Against the NBS tables (Wagman et al., J. Phys. Chem. Ref. Data 11, Suppl. 2, 1982), ωB97M-V in SMD hydrates a lone HF 14 kJ/mol (43%) too weakly, and a water 4 kJ/mol (16%) too strongly, which by itself makes the side with HF too high.", "smiles": "C1[SiH]2C[SiH]3C[SiH]1C[SiH](C2)C3 + F >> C[SiH]1C[SiH]2C[SiH](F)C[SiH](C1)C2", "free_energy_at_25_C_kJ_per_mol": {"ωB97M-V": -97.1, "PBE0-D3(BJ)": -89.2, "r²SCAN-D4": -102.6, "LC-ωPBE-D3(BJ)": -88.6, "CCSD(T)": -93.7, "ωB97M-V in C-PCM": -96.9}, "energy_without_thermal_terms_by_ωB97M-V_kJ_per_mol": -130.8}, "other_saddles_or_held_points": {"about": "These are the structures' own B3LYP-D4 energies, with no thermal terms, above the reactants' complex. None is on the paths above.", "list": [{"between": ["the reactants' complex", "an adduct"], "is_a_saddle": true, "energy_kJ_per_mol": 120.3, "changing_bonds_ang": ["Si–F 2.27"]}, {"between": ["the products' complex", "an adduct"], "is_a_saddle": true, "energy_kJ_per_mol": 165.2, "changing_bonds_ang": ["Si–C 2.66", "C–H 1.64", "F–H 1.12", "O–H 1.23", "O–H 1.09"]}]}, "starts_in_the_search": 8502, "series": ["SiR with three bridges to the cage Si₄(CH₂)₆, in which what changes is the group R on the centre", "SiH–CH₂ at a corner of the cage Si₄(CH₂)₆, whose other corners bear H with each etchant"], "run_times": ["search by a learned potential (OrbMol-v2) plus a model of solvation (38 atoms): 789 s on 32 vCPUs (AMD EPYC).", "convergence of saddles, with the descents to their ends, by B3LYP-D4 in C-PCM water, in PySCF, 3 runs (38 atoms): 859 to 1,609 s each on 16 vCPUs (AMD EPYC, Intel Xeon).", "relaxation of the lowest candidates by B3LYP-D4 in C-PCM water, in PySCF, 2 runs (38 atoms): 794 to 972 s each on 16 vCPUs (AMD EPYC).", "vibrations by B3LYP-D4 in C-PCM water, in PySCF, 3 runs (38 atoms): 1,288 to 2,033 s each on 32 vCPUs (AMD EPYC, Intel Xeon).", "def2-TZVPD single points in PySCF, in four functionals in SMD water, and in ωB97M-V also in C-PCM and a vacuum, 4 runs (38 atoms): 1,225 to 1,453 s each on 8 vCPUs (AMD EPYC, Intel Xeon).", "search by a learned potential (OrbMol-v2) plus a model of solvation, 3 runs (12 to 28 atoms): 36 to 395 s each on 16 vCPUs (AMD EPYC).", "relaxation of the lowest candidates by B3LYP-D4 in C-PCM water, in PySCF, 2 runs (26 to 28 atoms): 63 to 351 s each on 8 vCPUs (AMD EPYC).", "vibrations by B3LYP-D4 in C-PCM water, in PySCF, 2 runs (26 to 28 atoms): 1,154 to 1,182 s each on 16 vCPUs (AMD EPYC, Intel Xeon).", "relaxation of the lowest candidates by B3LYP-D4 in C-PCM water, in PySCF, 2 runs (2 to 12 atoms): 12 to 105 s each on 4 vCPUs (AMD EPYC).", "vibrations by B3LYP-D4 in C-PCM water, in PySCF, 2 runs (2 to 12 atoms): 7 to 189 s each on 4 vCPUs (AMD EPYC).", "search by a learned potential (OrbMol-v2) plus a model of solvation (2 atoms): 11 s on 4 vCPUs (AMD EPYC).", "def2-TZVPD single points in PySCF, in four functionals in SMD water, and in ωB97M-V also in C-PCM and a vacuum, 4 runs (2 to 28 atoms): 11 to 821 s each on 4 vCPUs (AMD EPYC, Intel Xeon)."]}